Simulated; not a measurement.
{"formula": "C17H16F2O2", "space_group": "P-1", "property": "Bader charges", "method": {"name": "r²SCAN+rVV10, with Bader's analysis of the density", "program": "our DFT code", "known_error": "In our tests on over 100 crystals, our DFT code's and VASP's mean charges of an element differed by 0.01 e in the median, and by about 0.3 e at most, in perchlorates, where our DFT code's match a calculation with all the electrons."}, "notes": ["Sites are numbered by element in the order of the structure's list, and are given only where an element's atoms differ by 0.05 e or more.", "A Bader charge is not an oxidation state: in a salt it's usually smaller, and in an alloy it also counts how the atoms share the space.", "Our own script averages the atoms' charges, and gives any maximum of the density on a bond between two like atoms of a non-metal or metalloid to those atoms.", "The remaining notes are on the crystal's structure and ground state.", "In a crystal of molecules, the gap in r²SCAN+rVV10 was typically 35 to 45% narrower than by G₀W₀ in our tests."], "caution": "The crystal's structure or ground state is in some doubt; see the notes after the results.", "values": {"mean_charges_e": {"C": 0.15, "H": 0.08, "O": -1.25, "F": -0.69}, "charges_of_unlike_sites_e": {"C1": -0.02, "C2": -0.05, "C3": 0.02, "C4": -0.05, "C5": 0.48, "C6": 0.04, "C7": 0.0, "C8": 0.05, "C9": 1.64, "C10": -0.02, "C11": 0.48, "C12": 0.03, "C13": 0.03, "C14": -0.03, "C15": -0.05, "C16": -0.01, "C17": 0.05, "H1": 0.03, "H2": 0.65, "H3": 0.07, "H4": 0.05, "H5": 0.09, "H6": 0.03, "H7": 0.0, "H8": 0.03, "H9": 0.05, "H10": 0.11, "H11": 0.05, "H12": 0.02, "H13": 0.02, "H14": 0.05, "H15": 0.02, "H16": 0.02}, "mean_basin_volumes_Å3": {"C": 9.9, "H": 6.5, "O": 16.8, "F": 15.8}}, "structure": {"cell": {"a": 5.926, "b": 10.258, "c": 11.963, "alpha": 80.61, "beta": 85.01, "gamma": 74.03}, "sites": [["C", "2i", 0.0226, 0.2179, 0.0841], ["C", "2i", 0.0181, 0.6183, 0.1529], ["C", "2i", 0.0622, 0.1164, 0.178], ["C", "2i", 0.0608, 0.5064, 0.2385], ["C", "2i", 0.0842, 0.9701, 0.8014], ["C", "2i", 0.1577, 0.7654, -0.0105], ["C", "2i", 0.2036, 0.6528, 0.0853], ["C", "2i", 0.2633, 0.9607, 0.8716], ["C", "2i", 0.2945, 0.8741, 0.4796], ["C", "2i", 0.2883, 0.4252, 0.2587], ["C", "2i", 0.2942, 0.8584, 0.9642], ["C", "2i", 0.3357, 0.3073, 0.3533], ["C", "2i", 0.4096, 0.3477, 0.4596], ["C", "2i", 0.4323, 0.5725, 0.1069], ["C", "2i", 0.4732, 0.46, 0.1913], ["C", "2i", 0.4689, 0.7277, 0.3373], ["C", "2i", 0.4826, 0.2265, 0.5532], ["H", "2i", 0.0844, 0.5196, 0.7094], ["H", "2i", 0.1135, 0.061, 0.4478], ["H", "2i", 0.1306, 0.2894, 0.0689], ["H", "2i", 0.16, 0.3194, 0.8613], ["H", "2i", 0.1997, 0.1058, 0.2353], ["H", "2i", 0.1783, 0.271, 0.3745], ["H", "2i", 0.2633, 0.4253, 0.4923], ["H", "2i", 0.327, 0.6771, 0.3517], ["H", "2i", 0.3456, 0.1722, 0.5717], ["H", "2i", 0.3732, 1.0307, 0.856], ["H", "2i", 0.3486, 0.6032, 0.7955], ["H", "2i", 0.3738, 0.3445, 0.6914], ["H", "2i", 0.4193, 0.8141, 0.2697], ["H", "2i", 0.4216, 0.4046, 0.9459], ["H", "2i", 0.4445, 0.6053, 0.5625], ["H", "2i", 0.4755, 0.2224, 0.326], ["O", "2i", 0.1358, 0.8383, 0.5394], ["O", "2i", 0.2782, 1.0012, 0.4335], ["F", "2i", 0.0538, 0.0677, 0.7095], ["F", "2i", 0.4653, 0.8511, 0.0344]], "relaxed_in": "r²SCAN+rVV10", "starting_structure": "a measured one from the Crystallography Open Database"}, "ground_state": {"method": "r²SCAN+rVV10", "program": "our DFT code", "energy_above_hull_meV_per_atom": 174, "magnetic_order": "none"}, "notes_on_the_results": {"notes": ["The basins leave out 2% of the cell, where the density is under 0.001 electrons per bohr³.", "The remaining notes are on the crystal's structure and ground state.", "The crystal's relaxation moved far from the starting structure.", "Its volume ends 8% smaller than in the measured structure from which it began. The calculation leaves out thermal and zero-point expansion."]}, "run_times": {"this_property": ["Our DFT code, r²SCAN+rVV10 single point with Bader charges (74 atoms, 72 k-points): 38 s on 16 vCPUs (AMD EPYC)."]}}